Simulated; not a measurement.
{"formula": "Ga7Sn6", "space_group": "R-3m", "property": "plasma frequency and Fermi velocity", "method": {"name": "r²SCAN", "program": "The DFT code and BoltzTraP2 26.3.1", "known_error": "In our tests on 28 metals, its plasma frequencies missed the measured ones by 13% in the median and were mostly too high, most of all in the magnets Fe and FeSn, at 1.7 and 2.6 times the measured."}, "notes": ["BoltzTraP2 interpolated the bands from 4070 irreducible k-points. The sums over the Fermi surface are at 300 K, without spin–orbit coupling. The plasma frequency is Drude's, unscreened. All electrons are taken to have one mean free path λ, which isn't calculated. Correlations that make electrons heavier are left out.", "The remaining notes are on the crystal's structure and ground state.", "r²SCAN puts grey tin, the reference for Sn, about 0.1 eV per atom too far below white tin, the metal (against the real difference in Mehl et al., arXiv:2010.07168). So a metal's formation energy can be about 0.1 eV too high for each Sn atom, as our fit to measured intermetallics also finds, with a wide scatter. That changes its energy above the hull only where elemental Sn is a competing phase."], "caution": "The crystal's structure or ground state is in some doubt; see the notes after the results.", "structure": {"cell": {"a": 5.79, "c": 30.578}, "sites": [["Ga", "3a", 0, 0, 0], ["Ga", "18h", 0.1724, 0.8276, 0.748], ["Sn", "6c", 0, 0, 0.1717], ["Sn", "6c", 0, 0, 0.3295], ["Sn", "6c", 0, 0, 0.4478]], "relaxed_in": "r²SCAN", "starting_structure": "a calculated one from the Alexandria database"}, "values": {"plasma_frequency_eV": 7.39, "rms_fermi_velocity_1e5_m_per_s": 10.8, "resistivity_times_mean_free_path_1e-16_ohm_m2": 10.4, "lowest_plasma_frequency_eV": 5.77, "highest_plasma_frequency_eV": 8.08, "resistivity_times_mean_free_path_along_best_axis_1e-16_ohm_m2": 8.97, "resistivity_times_mean_free_path_along_worst_axis_1e-16_ohm_m2": 15.2}, "ground_state": {"method": "r²SCAN", "program": "dft", "energy_above_hull_meV_per_atom": 205, "magnetic_order": "none"}, "notes_on_the_results": {"notes": ["The plasma frequency is 8.08 eV in the ab plane and 5.77 along c, with a root mean square of 7.39. On their own k-mesh, these sums have 0.41 states per eV and atom at the Fermi level.", "The resistivity times λ is 8.97 × 10⁻¹⁶ Ω m² in the ab plane and 15.2 along c, with a harmonic mean of 10.4.", "The remaining notes are on the crystal's structure and ground state.", "The crystal's relaxation moved far from the starting structure."]}, "run_times": {"this_property": ["r²SCAN single point with band energies, 13 runs (13 atoms, 196 k-points): from 5 s (bands at 35 k-points) to 77 s (bands at 1,404 k-points) on 16 vCPUs, summing to 7.9 min.", "BoltzTraP2, band interpolation and Boltzmann transport, 5 runs (13 atoms): from 10 s (9 bands, 35 irreducible k-points) to 33 s (10 bands, 1,404 irreducible k-points) on 4 vCPUs (Intel Xeon), summing to 97 s.", "BoltzTraP2, band interpolation and Boltzmann transport (13 atoms, 10 bands, 4,070 irreducible k-points): 77 s on 32 vCPUs (Intel Xeon).", "Together these used 2.9 vCPU-hours."]}}